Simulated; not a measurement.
{"material": "Ag(001) on WSi₂(101) (molybdenum disilicide structure)", "family": "metal films on silicides and a germanide", "design": {"metal": "Ag(001)", "substrate": "WSi2(101)"}, "interface": "Ag(001) on WSi₂(101) (molybdenum disilicide structure)", "metal_structure": "fcc", "model": "A clean film on a clean face, at 0 K. It is strained to a common cell with at least six of its atoms to a layer, and never to a smaller one or a multiple of that, even where the two lattices match, so it usually meets the face at many different sites. The work of adhesion is the work to part them, or twice the metal's surface energy if that is less. The contact angle follows from it by the Young–Dupré equation.", "method": "r²SCAN+rVV10 with PAW at 450 eV, in the DFT code. The learned potential PET-MAD searched for the face's reconstruction and the film's placing, and DFT relaxed the lowest that it found, with the ceramic's lower half held and the film's outer layers rigid. There is no dipole correction. Each material's crystal and surface energy, and an insulator's band edges, were calculated once beforehand, and aren't among this design's timed runs.", "check_against_measurements": {"summary": "No measurement of wetting was found for these crystals, so the values are unchecked. On insulating oxides and halides, the same method's changes were 0.73 J/m² off, against 0.84 for predicting none.", "properties": {}}, "work_of_adhesion_J_per_m2": 2.35, "work_to_part_J_per_m2": 2.35, "work_to_part_before_sides_relax_J_per_m2": 2.44, "work_to_part_by_PET_MAD_J_per_m2": 1.88, "given_back_as_sides_relax_J_per_m2": {"film": 0.07, "ceramic": 0.03}, "contact_angle_degrees": 36, "metal_surface_energy_J_per_m2": 1.29, "ceramic_surface_energy_mean_of_both_faces_J_per_m2": 2.57, "first_layer_above_highest_ceramic_atom_angstrom": 1.92, "first_layer_to_nearest_ceramic_atom": {"Ag–Si": {"least_angstrom": 2.39, "mean_angstrom": 2.51, "film_atoms": 8, "film_atoms_near_the_least": 8, "near_means_within_angstrom": 0.35}, "Ag–W": {"least_angstrom": 3.08, "mean_angstrom": 3.19, "film_atoms": 8, "film_atoms_near_the_least": 7, "near_means_within_angstrom": 0.35}}, "in_the_top_angstrom_of_a_cell_of_the_bare_face": "1 Si and 1 W", "area_angstrom2": 67.5, "film_principal_strains": [0.0341, -0.0168], "angle_as_laid_between_film_shortest_in_plane_bond_and_face_shortest_repeat_degrees": 46.4, "k_mesh": [4, 3, 1], "crystals": ["WSi₂ is indexed in I4/mmm, with a = 3.205 Å, c = 7.796 Å, as DFT relaxed it. It started from the Crystallography Open Database's entry 1532195, which PET-MAD relaxed first."], "structure_relaxed_by_PET_MAD": {"cell_angstrom": [[-7.878, 2.996, 0.0], [1.091, -8.988, 0.0], [0.0, 0.0, 26.862]], "elements": ["Si", "Si", "Si", "Si", "Si", "W", "W", "W", "W", "W", "Si", "Si", "Si", "Si", "Si", "Si", "Si", "Si", "Si", "Si", "W", "W", "W", "W", "W", "Si", "Si", "Si", "Si", "Si", "Si", "Si", "Si", "Si", "Si", "W", "W", "W", "W", "W", "Si", "Si", "Si", "Si", "Si", "Ag", "Ag", "Ag", "Ag", "Ag", "Ag", "Ag", "Ag", "Ag", "Ag", "Ag", "Ag", "Ag", "Ag", "Ag", "Ag", "Ag", "Ag", "Ag", "Ag", "Ag", "Ag", "Ag", "Ag", "Ag", "Ag", "Ag", "Ag", "Ag", "Ag", "Ag", "Ag"], "positions_angstrom": [[-5.544, -4.75, 5.5], [-4.405, -1.754, 5.5], [-1.035, -4.75, 5.5], [-2.175, -7.746, 5.5], [0.104, -1.754, 5.5], [-3.324, -3.881, 6.45], [-2.185, -0.885, 6.45], [-6.694, -0.885, 6.45], [0.045, -6.877, 6.45], [-5.554, 2.111, 6.45], [-5.611, -3.011, 7.328], [-4.471, -0.015, 7.328], [-1.102, -3.011, 7.328], [-2.241, -6.007, 7.328], [-7.841, 2.981, 7.328], [-4.492, -5.151, 8.339], [-3.353, -2.155, 8.339], [0.017, -5.151, 8.339], [-2.213, 0.842, 8.339], [-6.722, 0.842, 8.339], [-2.23, -4.296, 9.342], [-1.091, -1.3, 9.342], [-5.6, -1.3, 9.342], [-6.739, -4.296, 9.342], [-4.46, 1.696, 9.342], [-4.49, -3.437, 10.345], [-3.345, -0.442, 10.349], [0.016, -3.437, 10.343], [-1.117, -6.435, 10.348], [-6.728, 2.559, 10.341], [-3.357, -5.584, 11.304], [-2.216, -2.581, 11.346], [-6.727, -2.591, 11.335], [-1.085, 0.411, 11.36], [-5.586, 0.413, 11.291], [-5.625, -4.724, 12.266], [-4.479, -1.713, 12.261], [-1.116, -4.728, 12.261], [-3.348, 1.269, 12.274], [0.027, -1.721, 12.266], [-3.405, -3.888, 13.137], [-2.283, -0.859, 13.222], [-6.729, -0.831, 13.113], [-0.036, -6.818, 13.196], [-5.587, 2.115, 13.11], [-7.799, -7.614, 15.206], [-11.803, -5.971, 14.888], [-10.581, -8.54, 15.19], [-9.322, -11.445, 14.963], [-9.12, -4.993, 15.187], [-6.771, -10.249, 15.228], [-13.152, -9.792, 15.15], [-13.183, -3.378, 15.32], [-7.192, -5.673, 17.302], [-11.132, -4.196, 17.204], [-9.874, -6.792, 17.276], [-8.631, -9.454, 17.25], [-7.371, -12.078, 17.264], [-13.793, -5.346, 17.258], [-12.549, -7.902, 17.22], [-11.261, -10.518, 17.256], [-7.898, -7.558, 19.324], [-11.837, -6.06, 19.324], [-10.58, -8.681, 19.324], [-9.322, -11.303, 19.324], [-9.156, -4.936, 19.324], [-6.641, -10.179, 19.324], [-13.262, -9.805, 19.324], [-13.095, -3.438, 19.324], [-7.186, -5.685, 21.362], [-11.125, -4.187, 21.362], [-9.868, -6.809, 21.362], [-8.61, -9.43, 21.362], [-7.353, -12.052, 21.362], [-13.807, -5.311, 21.362], [-12.549, -7.932, 21.362], [-11.292, -10.554, 21.362]]}, "structure_relaxed_by_DFT": {"cell_angstrom": [[-7.878, 2.996, 0.0], [1.091, -8.988, 0.0], [0.0, 0.0, 26.862]], "elements": ["Si", "Si", "Si", "Si", "Si", "W", "W", "W", "W", "W", "Si", "Si", "Si", "Si", "Si", "Si", "Si", "Si", "Si", "Si", "W", "W", "W", "W", "W", "Si", "Si", "Si", "Si", "Si", "Si", "Si", "Si", "Si", "Si", "W", "W", "W", "W", "W", "Si", "Si", "Si", "Si", "Si", "Ag", "Ag", "Ag", "Ag", "Ag", "Ag", "Ag", "Ag", "Ag", "Ag", "Ag", "Ag", "Ag", "Ag", "Ag", "Ag", "Ag", "Ag", "Ag", "Ag", "Ag", "Ag", "Ag", "Ag", "Ag", "Ag", "Ag", "Ag", "Ag", "Ag", "Ag", "Ag"], "positions_angstrom": [[-5.544, -4.75, 5.5], [-4.405, -1.754, 5.5], [-1.035, -4.75, 5.5], [-2.175, -7.746, 5.5], [0.104, -1.754, 5.5], [-3.324, -3.881, 6.45], [-2.185, -0.885, 6.45], [-6.694, -0.885, 6.45], [0.045, -6.877, 6.45], [-5.554, 2.111, 6.45], [-5.611, -3.011, 7.328], [-4.471, -0.015, 7.328], [-1.102, -3.011, 7.328], [-2.241, -6.007, 7.328], [-7.841, 2.981, 7.328], [-4.492, -5.151, 8.339], [-3.353, -2.155, 8.339], [0.017, -5.151, 8.339], [-2.213, 0.842, 8.339], [-6.722, 0.842, 8.339], [-2.23, -4.296, 9.342], [-1.091, -1.3, 9.342], [-5.6, -1.3, 9.342], [-6.739, -4.296, 9.342], [-4.46, 1.696, 9.342], [-4.488, -3.439, 10.339], [-3.342, -0.446, 10.347], [0.017, -3.441, 10.334], [-1.113, -6.435, 10.346], [-6.72, 2.556, 10.328], [-3.363, -5.58, 11.311], [-2.228, -2.582, 11.356], [-6.737, -2.59, 11.341], [-1.094, 0.413, 11.364], [-5.593, 0.41, 11.289], [-5.649, -4.716, 12.237], [-4.512, -1.706, 12.254], [-1.146, -4.718, 12.253], [-3.377, 1.276, 12.255], [0.001, -1.716, 12.23], [-3.447, -3.896, 13.138], [-2.321, -0.857, 13.215], [-6.762, -0.804, 13.1], [-0.063, -6.8, 13.191], [-5.632, 2.116, 13.081], [-7.754, -7.639, 15.15], [-11.852, -5.986, 14.937], [-10.55, -8.506, 15.182], [-9.313, -11.36, 15.025], [-9.153, -4.989, 15.149], [-6.721, -10.284, 15.24], [-13.12, -9.794, 15.111], [-13.142, -3.375, 15.308], [-7.189, -5.671, 17.224], [-11.119, -4.2, 17.163], [-9.846, -6.787, 17.228], [-8.626, -9.459, 17.194], [-7.357, -12.097, 17.216], [-13.791, -5.342, 17.21], [-12.532, -7.891, 17.174], [-11.256, -10.503, 17.207], [-7.892, -7.557, 19.239], [-11.831, -6.059, 19.239], [-10.573, -8.681, 19.239], [-9.316, -11.302, 19.239], [-9.149, -4.936, 19.239], [-6.634, -10.179, 19.239], [-13.255, -9.804, 19.239], [-13.088, -3.438, 19.239], [-7.179, -5.685, 21.276], [-11.119, -4.187, 21.276], [-9.861, -6.808, 21.276], [-8.604, -9.43, 21.276], [-7.346, -12.051, 21.276], [-13.8, -5.31, 21.276], [-12.543, -7.932, 21.276], [-11.285, -10.553, 21.276]]}, "run_times": ["search of a film's placings with PET-MAD (77 atoms): 50 s on 16 vCPUs (AMD EPYC).", "r²SCAN+rVV10 relaxation of a slab, 5 runs (32 to 77 atoms): 21 to 117 s each on 16 vCPUs (AMD EPYC)."]}